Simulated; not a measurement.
{"formula": "SnNbF6", "space_group": "C2/m", "property": "magnetic ground state among collinear orders", "method": {"name": "r²SCAN", "program": "dft", "known_error": "On insulators without a U in our tests, it told rightly whether a magnet has a net moment or is an antiferromagnet in 124 of 135, missed measured ordered moments by 0.4 μB on average, and gave an order to 9 of 22 that really have none. Its competing phases and elements may have used one too. Put on one zero, their energies agreed within 0.13 meV per atom in nine of ten, but about one magnetic run in fifty ended in another state."}, "notes": ["The moments are spins alone, and a site's is that within a sphere whose radius is about 0.4 of its atom's shortest bond. That holds only a third to three quarters of a 4d or 5d ion's spin.", "The values with spin–orbit coupling rest on a further run, with no atom moved and the spins started along c. All the others leave it out."], "caution": "Some of these results are doubtful; see the notes after them.", "structure": {"cell": {"a": 9.697, "b": 6.296, "c": 5.795, "beta": 121.13}, "sites": [["Sn", "2a", 0, 0, 0], ["Nb", "2d", 0, 0.5, 0.5], ["F", "4i", 0.2825, 0, 0.1632], ["F", "8j", 0.0557, 0.2699, 0.3298]], "relaxed_in": "r²SCAN", "starting_structure": "a calculated one from the Alexandria database"}, "values": {"magnetic_order": "ferromagnetic", "kind_of_order_is_decided_in_this_method": false, "net_moment_μB_per_formula_unit": 1.0, "magnetisation_T": 0.077, "site_moments_μB": {"Nb": 0.49}, "with_spin_orbit": {"sizes_of_spin_moments_μB": {"Nb": 0.49}, "net_spin_moment_μB_per_formula_unit": 1.0}, "without_it_on_the_same_k_points": {"sizes_of_spin_moments_μB": {"Nb": 0.49}, "net_spin_moment_μB_per_formula_unit": 1.0}, "list_of_orders_from_another_structure_or_filling": [{"order": "spins opposed in 7/12 of the Nb–Nb pairs at 6.19 Å", "energy_meV_per_magnetic_atom": -194}, {"order": "spins opposed in 2/3 of the Nb–Nb pairs at 6.19 Å", "energy_meV_per_magnetic_atom": -182}, {"order": "spins opposed in half of the Nb–Nb pairs at 6.19 Å", "energy_meV_per_magnetic_atom": -56}, {"order": "parallel spins", "energy_meV_per_magnetic_atom": 0}]}, "ground_state": {"method": "r²SCAN", "program": "dft", "energy_above_hull_meV_per_atom": 99}, "notes_on_the_results": {"notes": ["By their coarse meshes of k-points, the list's energies can be several meV off.", "The crystal's relaxation began in space group Fm-3m with 8 atoms in the primitive cell, and didn't keep that symmetry.", "The magnetic order is undecided, since the lowest states are too close to rank with confidence. One of them has opposed spins and no net moment, and the values are for another.", "This is the lowest state found from nine collinear starts. The list's distances and energies, per Nb, are from rougher runs with fewer k-points, on the structure to which parallel spins first relaxed. With the two compared states relaxed and with the full k-points, the best other state lies 0.2 meV per Nb higher. The gap depends on the order: in r²SCAN and on the same k-points, another state, with opposed spins and no net moment, has a gap that is 0.16 eV wider. The list leaves out the state without moments, which lies at +270. In the list, the states at −56 and 0 are metals.", "Parallel spins gain 283 meV per Nb on leaving the crystal's symmetry, under which the electrons share a degenerate level's orbitals equally. That comes from filling some of those orbitals rather than others, together with the distortion, and mostly from the filling if the atoms hardly move.", "The list is from before parallel spins gained 283 meV per Nb, so its differences hold much of that gain, and aren't couplings of the spins.", "Without a U, the gap in r²SCAN of a compound with moments on an open d shell can be several times too narrow."]}}